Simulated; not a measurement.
{"formula": "Hf4ZrC4", "space_group": "I4/m", "property": "electric field gradients and quadrupole couplings", "method": {"name": "r²SCAN", "program": "dft", "known_error": "In our tests on 74 crystals, 83 quadrupole couplings of various elements lay typically 10% from the measured ones, and within 25% four times in five, though small ones can be far off."}, "notes": ["The gradients are for atoms at rest. Vzz is the tensor's principal value of largest size. A coupling is the size of eQVzz/h, for the isotope's tabulated quadrupole moment Q (Stone, IAEA, INDC(NDS)-0833, 2021).", "Spin–orbit coupling is left out, which can move the gradients at and beside Hf. In our tests it moved some heavy elements' by next to nothing, and Bi's in Bi₂Se₃ by over half."], "caution": "Some of these results are doubtful; see the notes after them.", "values": {"sites": {"Hf": {"Vzz_1e21_V_per_m2": 16.6, "asymmetry": 0.22, "Vzz_axis": "at right angles to c (towards a neighbouring C)", "isotope": "177Hf", "quadrupole_coupling_size_MHz": 1351, "highest_NQR_line_MHz": 288}, "Zr": {"Vzz_1e21_V_per_m2": 20.0, "asymmetry": 0.0, "isotope": "91Zr", "quadrupole_coupling_size_MHz": 85.1, "highest_NQR_line_MHz": 25.5}, "C": {"Vzz_1e21_V_per_m2": -0.73, "asymmetry": 0.72}}}, "structure": {"cell": {"a": 7.398, "c": 4.618}, "sites": [["Hf", "8h", 0.1869, 0.3893, 0], ["Zr", "2a", 0, 0, 0], ["C", "8h", 0.0992, 0.7007, 0]], "relaxed_in": "r²SCAN", "starting_structure": "a calculated one from the Alexandria database"}, "ground_state": {"method": "r²SCAN", "program": "dft", "energy_above_hull_meV_per_atom": 28, "magnetic_order": "none"}, "notes_on_the_results": {"notes": ["At Zr and C, a coarser mesh of k-points may change the gradient by up to a quarter, or by 0.04 × 10²¹ V/m² where it is small."]}, "run_times": {"this_property": ["r²SCAN single point with electric field gradients, 2 runs (9 atoms): 8 s (1,440 k-points) and 17 s (3,072 k-points) on 16 vCPUs (AMD EPYC)."]}}